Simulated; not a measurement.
{"formula": "Ta4Nb2C3As3", "space_group": "C2/c", "property": "Bader charges", "method": {"name": "r²SCAN, with Bader's analysis of the density", "program": "our DFT code", "known_error": "In our tests on over 100 crystals, our DFT code's and VASP's mean charges of an element differed by 0.01 e in the median, and by about 0.3 e at most, in perchlorates, where our DFT code's match a calculation with all the electrons."}, "notes": ["A Bader charge is not an oxidation state: in a salt it's usually smaller, and in an alloy it also counts how the atoms share the space.", "Our own script averages the atoms' charges, and gives any maximum of the density on a bond between two like atoms of a non-metal or metalloid to those atoms.", "Electrons between the atoms, as in an electride, count as an atom's unless the density has a maximum there.", "The values leave out spin–orbit coupling."], "structure": {"cell": {"a": 10.017, "b": 5.788, "c": 12.274, "beta": 105.78}, "sites": [["Ta", "8f", 0.1144, 0.0876, 0.0938], ["Ta", "8f", 0.2208, 0.081, 0.4062], ["Nb", "8f", 0.0497, 0.4186, 0.9058], ["C", "4c", 0.25, 0.25, 0], ["C", "8f", 0.0858, 0.2431, 0.5], ["As", "4e", 0, 0.9163, 0.25], ["As", "8f", 0.1669, 0.4165, 0.2508]], "relaxed_in": "r²SCAN", "starting_structure": "a calculated one from the Open Quantum Materials Database"}, "values": {"mean_charges_e": {"Ta": 1.64, "Nb": 1.44, "C": -1.96, "As": -1.18}, "mean_basin_volumes_Å3": {"Ta": 12.5, "Nb": 12.5, "C": 11.8, "As": 20.3}}, "ground_state": {"method": "r²SCAN", "program": "our DFT code", "energy_above_hull_meV_per_atom": 16, "magnetic_order": "none"}, "run_times": {"this_property": ["Our DFT code, r²SCAN single point with Bader charges (24 atoms, 288 k-points): 58 s on 16 vCPUs (Intel Xeon)."]}}